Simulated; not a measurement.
{"formula": "SrSn2Te3", "space_group": "P-3m1", "property": "relaxed structure and formation energy", "method": {"name": "r²SCAN+rVV10", "program": "our DFT code"}, "notes": ["A learned potential took the relaxation's first steps, and DFT finished it. No distortion of lower symmetry was looked for, except any that an order of spins or orbitals brings, so the crystal may be unstable against one.", "The values with spin–orbit coupling rest on a further run, with no atom moved. All the others leave it out. In our tests on six compounds, our DFT code and VASP differed by 0.01 eV per atom on average in the coupling's effect on the formation energy.", "The hull is built from a list of measured and predicted phases of these elements, in the same method. Most of those were relaxed by a learned potential and then loosely by DFT, which in a few left the potential's cell as it was.", "A label such as Te1 counts that element's sites, in the structure's order.", "The formation energy is relative to fcc Sr (ferromagnetic in r²SCAN+rVV10, unlike the real metal; the moments lower that metal by about 8 meV per Sr atom), grey Sn and trigonal Te.", "Without spin–orbit coupling, a narrow gap in r²SCAN+rVV10 of a compound of Sb, Te, Hg or Tl can be too wide as well as too narrow.", "With spin–orbit coupling a gap in r²SCAN+rVV10 is usually too narrow, so it needn't be nearer the real one than the gap without."], "structure": {"cell": {"a": 4.564, "c": 11.264}, "sites": [["Sr", "1a", 0, 0, 0], ["Sn", "2d", "1/3", "2/3", 0.3404], ["Te", "1b", 0, 0, 0.5], ["Te", "2d", "1/3", "2/3", 0.8222]], "relaxed_in": "r²SCAN+rVV10", "before_relaxation": {"source": "a calculated one from the Open Quantum Materials Database", "space_group": "P-3m1", "cell": {"a": 4.59, "c": 11.358}, "sites": [["Sr", "1a", 0, 0, 0], ["Sn", "2d", "1/3", "2/3", 0.3396], ["Te", "1b", 0, 0, 0.5], ["Te", "2d", "1/3", "2/3", 0.823]]}}, "values": {"formation_energy_eV_per_atom": -0.821, "energy_above_hull_meV_per_atom": 48, "cohesive_energy_eV_per_atom": 3.55, "band_gap_eV": 0.84, "gap_is_direct": true, "least_direct_gap_eV": 0.84, "density_g_per_cm3": 5.79, "volume_Å3_per_atom": 33.86, "magnetic_order": "none", "formation_energy_with_spin_orbit_eV_per_atom": -0.807, "band_gap_with_spin_orbit_eV": 0.65, "least_direct_gap_with_spin_orbit_eV": 0.65, "dimensions_of_bonding": 3, "is_polar": false, "nearest_neighbours_Å": {"Sn–Te": 3.19, "Sr–Te": 3.31}, "neighbours": {"Sr": "6 Te at 3.31 Å [SrTe₆ octahedron]", "Sn": "6 Te (3 at 3.19 and 3 at 3.21 Å) [SnTe₆ octahedron]", "Te1": "6 Sn at 3.19 Å", "Te2": "3 Sn at 3.21 Å and 3 Sr at 3.31 Å"}, "lowest_mixture_of_other_formulas": [{"formula": "SnTe", "space_group": "Fm-3m", "share_of_atoms": 0.667, "formation_energy_eV_per_atom": -0.283, "structure_is_from": "the Materials Project"}, {"formula": "SrTe", "space_group": "Fm-3m", "share_of_atoms": 0.333, "formation_energy_eV_per_atom": -2.04, "structure_is_from": "the Materials Project"}], "energy_above_that_mixture_meV_per_atom": 48}, "notes_on_the_results": {"notes": ["Through its 6 Te, Sr shares edges with 6 Sr and 6 Sn, and corners with 6 Sn. Through its 6 Te, Sn shares edges with 3 Sr and 9 Sn, and corners with 3 Sr and 3 Sn (Sn–Te–Sn 180°).", "Another structure of this formula, one from Alexandria in space group Immm, lies 8 meV per atom below the crystal. That structure has a formation energy of −0.828 eV per atom and 33.8 Å³ per atom, and is listed with 6 atoms in its primitive cell. On its own mesh of k-points, that structure's gap is 0.9 eV in r²SCAN+rVV10 (a full calculation, which looks between those k-points, may find it up to 1 eV narrower, or closed).", "No moments survive from a start with parallel spins.", "The band gap is direct, at Γ."], "on_the_method": {"known_error": "On compounds with a large volume per atom in our tests, it missed measured formation enthalpies by 0.06 eV per atom and volumes by 1.7% on average. Its competing phases and elements may have used any of our builds. Put on one zero, their energies agreed within 0.13 meV per atom in nine of ten, but about one magnetic run in fifty ended in another state."}}, "run_times": {"relaxation_and_ground_state": ["The learned potential PET-MAD, first guess at the structure, which DFT may not use (6 atoms): 12 s on 4 vCPUs (AMD EPYC).", "Our DFT code, r²SCAN+rVV10 single point, 3 runs (6 atoms): from 5 s (72 k-points) to 9 s (243 k-points) on 4 vCPUs (AMD EPYC), summing to 21 s.", "Our DFT code, r²SCAN+rVV10 relaxation (6 atoms, 144 k-points, 5 steps): 13 s on 4 vCPUs (AMD EPYC).", "Our DFT code, r²SCAN+rVV10 single point with band energies, 2 runs (6 atoms, 144 k-points): 7 s (bands at 3 k-points) and 13 s (bands at 69 k-points) on 4 vCPUs (AMD EPYC).", "Our DFT code, r²SCAN+rVV10+SOC single point with band energies, 2 runs (6 atoms, 72 k-points): 7 s (bands at 8 k-points) and 8 s (with a search for the band edges over many further k-points) on 16 vCPUs (AMD EPYC).", "Together these used 8.4 vCPU-minutes."]}}